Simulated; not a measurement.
{"formula": "MgNi2", "space_group": "P6_3/mmc", "property": "plasma frequency and Fermi velocity", "method": {"name": "r²SCAN", "program": "The DFT code and BoltzTraP2 26.3.1", "known_error": "In our tests on 28 metals, its plasma frequencies missed the measured ones by 13% in the median and were mostly too high, most of all in the magnets Fe and FeSn, at 1.7 and 2.6 times the measured."}, "notes": ["BoltzTraP2 interpolated the bands from 675 irreducible k-points. The sums over the Fermi surface are at 300 K, without spin–orbit coupling. The plasma frequency is Drude's, unscreened. All electrons are taken to have one mean free path λ, which isn't calculated. Correlations that make electrons heavier are left out.", "These are the figures of the magnetic order that is given, and can change much with that order.", "The remaining notes are on the crystal's structure and ground state.", "A crystal with this formula and space group has been made, but this one began from another, predicted structure, and needn't have the same arrangement of atoms."], "caution": "The crystal's structure or ground state is in some doubt; see the notes after the results.", "values": {"plasma_frequency_eV": 4.06, "rms_fermi_velocity_1e5_m_per_s": 2.59, "resistivity_times_mean_free_path_1e-16_ohm_m2": 10.8, "lowest_plasma_frequency_eV": 3.54, "highest_plasma_frequency_eV": 4.3, "resistivity_times_mean_free_path_along_best_axis_1e-16_ohm_m2": 9.7, "resistivity_times_mean_free_path_along_worst_axis_1e-16_ohm_m2": 13.8, "spin_polarisation_of_current_percent": 47}, "structure": {"cell": {"a": 4.778, "c": 7.788}, "sites": [["Mg", "4f", "1/3", "2/3", 0.0638], ["Ni", "2a", 0, 0, 0], ["Ni", "6h", 0.8306, 0.6612, 0.25]], "relaxed_in": "r²SCAN", "starting_structure": "a calculated one from the Alexandria database"}, "ground_state": {"method": "r²SCAN", "program": "dft", "energy_above_hull_meV_per_atom": 0, "magnetic_order": "ferromagnetic", "kind_of_order_is_decided_in_this_method": false}, "notes_on_the_results": {"notes": ["The plasma frequency is 4.30 eV in the ab plane and 3.54 along c, with a root mean square of 4.06.", "The resistivity times λ is 9.70 × 10⁻¹⁶ Ω m² in the ab plane and 13.8 along c, with a harmonic mean of 10.8.", "The mean plasma frequency is 3.49 eV for the majority spin and 2.08 eV for the minority spin, which add in squares. In these sums the two spins have 0.22 and 0.98 states per eV and atom, with root-mean-square velocities of 5.16 and 1.47 × 10⁵ m/s. With one relaxation time, the current's spin polarisation is 47%, in favour of the majority spin.", "The remaining notes are on the crystal's structure and ground state.", "The magnetic order is undecided, since the lowest states are too close to rank with confidence. DFT often gives a metal weak moments that the real one lacks, so this one's may not be real."]}, "run_times": {"this_property": ["r²SCAN single point with band energies, 8 runs (12 atoms, 756 k-points, spin-polarised): from 17 s (bands at 120 k-points) to 68 s (bands at 320 k-points) on 16 vCPUs, summing to 6.0 min.", "BoltzTraP2, band interpolation and Boltzmann transport, 4 runs (12 atoms): from 9 s (21 bands, 120 irreducible k-points) to 15 s (22 bands, 675 irreducible k-points) on 4 vCPUs (AMD EPYC), summing to 45 s.", "Together these used 98 vCPU-minutes."]}}